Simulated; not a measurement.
{"formula": "Rh2Si", "space_group": "Pnma", "property": "relaxed structure and ground state", "method": {"name": "optB88-vdW", "program": "VASP 6.6.1", "in_general": "The crystal is relaxed with density functional theory in VASP, a plane-wave PAW code, using optB88-vdW, a nonlocal van der Waals functional, with spin. DFT starts from a learned potential's guess (PET-MAD or PET-OMat) where that lies near the starting structure, and from the starting structure too where the guess goes far. A few collinear magnetic orders are tried wherever a moment survives, and the relaxation keeps the starting symmetry unless such an order lowers it. All this is at 0 K, for perfectly ordered crystals, without zero-point energy, spin–orbit coupling or a Hubbard U. VASP gives the energies, forces and stresses, and our own optimiser moves the atoms and the cell, with the stress corrected for the finite cutoff."}, "values": {"volume_Å3_per_atom": 13.52, "density_g_per_cm3": 9.57, "formation_energy_eV_per_atom": -0.636, "band_gap_eV": 0.0, "magnetic_order": "none"}, "structure": {"cell": {"a": 5.529, "b": 3.963, "c": 7.406}, "sites": [["Rh", "4c", 0.0253, 0.25, 0.1943], ["Rh", "4c", 0.1566, 0.25, 0.5712], ["Si", "4c", 0.224, 0.25, 0.8946]], "relaxed_in": "optB88-vdW", "starting_structure": "a calculated one from the Materials Project", "before_relaxation": {"space_group": "Pnma", "cell": {"a": 5.457, "b": 3.926, "c": 7.376}, "sites": [["Rh", "4c", 0.027, 0.25, 0.1964], ["Rh", "4c", 0.159, 0.25, 0.5699], ["Si", "4c", 0.2232, 0.25, 0.8937]]}}, "notes_on_the_results": {"notes": ["Relaxed Rh₂Si: space group Pnma, 12 atoms in the primitive cell, 13.52 Å³ per atom, 9.57 g/cm³", "Neighbours: Rh1 has 5 Si (1 at 2.48, 2 at 2.50 and 2 at 2.84 Å) and 8 Rh at 2.80 to 2.88 Å. Rh2 has 4 Si (1 at 2.41, 1 at 2.42 and 2 at 2.46 Å) and 8 Rh at 2.80 to 2.88 Å. Si has 9 Rh (7 at 2.41 to 2.50 and 2 at 2.84 Å). The shortest Si–Si distance is 3.50 Å.", "Formation energy: −0.636 eV per atom, from fcc Rh (space group Fm-3m) and Si (space group Fd-3m).", "Magnetism: no moments. No lower state came from starting with parallel or opposed spins.", "Band gap (optB88-vdW): none, so it is a metal. The density of states at the Fermi level, averaged over about 0.1 eV, is 0.84 per eV per atom."]}, "run_times": {"this_calculation": ["VASP, optB88-vdW single point, 9 runs (12 atoms): from 73 s (144 k-points, light settings) to 3.1 min (144 k-points, spin-polarised, light settings) on 16 vCPUs, summing to 21 min.", "The learned potential PET-OMat, finite-difference Hessian to precondition DFT's relaxation (12 atoms): 7 s on 4 vCPUs (Intel Xeon).", "VASP, optB88-vdW relaxation (12 atoms, 120 k-points, 4 steps): 5.8 min on 16 vCPUs (Intel Xeon).", "VASP, optB88-vdW single point with band energies (12 atoms, 280 k-points, bands at 150 k-points): 4.5 min on 16 vCPUs (Intel Xeon).", "Together these used 8.4 vCPU-hours."]}}